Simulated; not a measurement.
{"formula": "Cs6Au5I", "space_group": "C2/m", "property": "orbital make-up of the electronic states", "method": {"name": "r²SCAN, with Löwdin's projections of the states", "program": "our DFT code", "known_error": "In our tests on 61 crystals, our DFT code and VASP agreed within 0.05 eV on a centre and 1 point on a share nine times in ten, but another choice of orbitals often changes a share by 10 to 60% of itself, and typically moves a centre by 0.1 eV, or by 0.3 for an early metal's d and 0.7 for a metal's p."}, "notes": ["Our DFT code projects the states on free atoms' orbitals, made orthogonal by Löwdin's method, and our own script averages over energy, so counts and shares are approximate.", "A shell's centre is the mean energy of the middle 80% of its filled states, over all its element's atoms, and its marks are the means around their 10% and 90% points. Its count includes its share of the bonds, so a formally empty shell has one too.", "Energies are from the valence-band top, and states are counted down to −12 eV, or −17 for Cs 5p and I 5p. A shell may have gaps between its marks, so its centre is a mean and needn't be a level. Weight in a distant band can pull a mark far out, and the centre too.", "The shares of the highest filled and the lowest empty state are means over any states that are degenerate with them. Those within 0.3 eV can differ, since a flatter band nearby can outweigh that state.", "The empty d shell of Cs isn't projected on, so the other atoms' shares take in part of that weight.", "These states are calculated without spin–orbit coupling, which would split Au 5d, Cs 5p and I 5p.", "The remaining notes are on the crystal's structure and ground state.", "In an intermetallic compound, boride, carbide or silicide of a transition metal, the gap in r²SCAN can be too wide as well as too narrow."], "caution": "Some of these results are doubtful; see the notes after them.", "structure": {"cell": {"a": 9.027, "b": 15.632, "c": 9.03, "beta": 109.52}, "sites": [["Cs", "4i", 0.2402, 0, 0.7545], ["Cs", "8j", 0.2422, 0.1723, 0.2437], ["Au", "2a", 0, 0, 0], ["Au", "4g", 0, 0.3378, 0], ["Au", "4h", 0, 0.1674, 0.5], ["I", "2d", 0, 0.5, 0.5]], "relaxed_in": "r²SCAN", "starting_structure": "a calculated one from the Alexandria database"}, "values": {"filled_shells": {"Cs 5p": {"electrons_per_atom": 6.0, "centre_eV": -7.66, "lower_mark_eV": -7.8, "upper_mark_eV": -7.6}, "Au 5d": {"electrons_per_atom": 10.0, "centre_eV": -1.23, "lower_mark_eV": -1.3, "upper_mark_eV": -1.1}, "I 5p": {"electrons_per_atom": 5.7, "centre_eV": -1.16, "lower_mark_eV": -1.4, "upper_mark_eV": -0.8}}, "shares_within_0.3_eV_of_the_valence_band_top_percent": {"I 5p": 2, "Au 5d": 1, "the rest": 97}, "shares_within_0.3_eV_of_the_conduction_band_bottom_percent": {"I 5p": 2, "the rest": 98}, "shares_of_the_highest_filled_state_percent": {"the rest": 100}, "shares_of_the_lowest_empty_state_percent": {"I 5p": 4, "the rest": 96}}, "ground_state": {"method": "r²SCAN", "program": "our DFT code", "energy_above_hull_meV_per_atom": 59, "magnetic_order": "none"}, "notes_on_the_results": {"notes": ["The highest energy at which Cs 5p holds most of the states is −7.51 eV, and the next band begins 6.10 eV above that.", "The rest of the states lies in shells that aren't named, such as most elements' outer s, or in no orbital, as between the atoms. At the valence-band top and conduction-band bottom it is so large that the named shells are a poor description. Most metals' empty p shells aren't projected on, so their neighbours' counts and shares take in part of that weight."]}, "run_times": {"this_property": ["Our DFT code, r²SCAN single point with density of states (12 atoms, 48 k-points, 448-point k-mesh for the density of states): 26 s on 16 vCPUs (AMD EPYC)."]}}